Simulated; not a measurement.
{"formula": "Ti3Bi", "space_group": "P2_1/m", "property": "electric field gradients and quadrupole couplings", "method": {"name": "r²SCAN", "program": "dft", "known_error": "In our tests on 74 crystals, none a known magnet or with a U, 83 quadrupole couplings lay typically 10% from the measured ones, but small ones can be far off, and in four salts with nearly degenerate d orbitals Fe's Mössbauer splittings were mostly 1.6 to 3 times too large."}, "notes": ["The gradients are for atoms at rest. Vzz is the tensor's principal value of largest size. A coupling is the size of eQVzz/h, for the isotope's tabulated quadrupole moment Q (Stone, IAEA, INDC(NDS)-0833, 2021, and for Bi arXiv:2503.19488). A site's number counts its element's sites in the structure's order. The gradients are calculated with harder PAW data than usual, which can change the gradients at elements other than Bi by about a tenth.", "Spin–orbit coupling is left out, which can move the gradients at and beside Bi. In our tests it moved some heavy elements' by next to nothing, and Bi's in Bi₂Se₃ by over half.", "The gradients are those of the magnetic state, whose order, uneven filling of the orbitals or slight distortion can give a site a gradient or an asymmetry that the structure's symmetry forbids. Where it makes a site's atoms differ, the largest is given. An NQR line leaves out the hyperfine field of that order, which would split it.", "The remaining notes are on the crystal's structure and ground state.", "r²SCAN can give a metal moments that are too large, or that the real one lacks, and can choose the wrong order."], "caution": "Some of these results are doubtful; see the notes after them.", "values": {"sites": {"Ti1": {"Vzz_1e21_V_per_m2": 2.66, "asymmetry": 0.37, "isotope": "49Ti", "quadrupole_coupling_size_MHz": 15.9, "highest_NQR_line_MHz": 3.36}, "Ti2": {"Vzz_1e21_V_per_m2": 1.45, "asymmetry": 0.88, "isotope": "49Ti", "quadrupole_coupling_size_MHz": 8.69, "highest_NQR_line_MHz": 1.71}, "Ti3": {"Vzz_1e21_V_per_m2": -3.57, "asymmetry": 0.59, "isotope": "49Ti", "quadrupole_coupling_size_MHz": 21.3, "highest_NQR_line_MHz": 4.4}, "Bi": {"Vzz_1e21_V_per_m2": 8.61, "asymmetry": 0.09, "Vzz_axis": "at 39° to its shortest bond (to Ti)", "isotope": "209Bi", "quadrupole_coupling_size_MHz": 87.8, "highest_NQR_line_MHz": 14.6}}}, "structure": {"cell": {"a": 5.424, "b": 4.781, "c": 5.873, "beta": 96.73}, "sites": [["Ti", "2e", 0.1269, 0.25, 0.4501], ["Ti", "2e", 0.153, 0.25, 0.9562], ["Ti", "2e", 0.6572, 0.25, 0.2235], ["Bi", "2e", 0.6504, 0.25, 0.7301]], "relaxed_in": "r²SCAN", "starting_structure": "a calculated one from the Open Quantum Materials Database"}, "ground_state": {"method": "r²SCAN", "program": "dft", "energy_above_hull_meV_per_atom": 31, "magnetic_order": "antiferromagnetic"}, "notes_on_the_results": {"notes": ["By Löwdin's projections, Bi's p orbital along the axis of Vzz holds 1.27 electrons, and the two across it 1.30 each on average. These counts move charge from anions to cations, so they compare only between sites with like neighbours, and to about 0.03 electron. In our tests an imbalance of under 0.2 electron followed the gradient poorly.", "At Ti1, Ti2 and Ti3, a coarser mesh of k-points may change the gradient by up to a quarter, or by 0.04 × 10²¹ V/m² where it is small.", "Where the asymmetry is near 1, Vzz's sign and axis say little.", "The remaining notes are on the crystal's structure and ground state.", "The crystal's relaxation began in space group Pmmn with 8 atoms in the primitive cell, and didn't keep that symmetry.", "The crystal lies 31 meV per atom above another structure of this formula, one from our own calculations in space group C2/m."]}, "run_times": {"this_property": ["r²SCAN single point with electric field gradients, 2 runs (16 atoms, spin-polarised, 800 eV cutoff): 2.0 min (294 k-points) and 6.6 min (648 k-points) on 16 vCPUs (Intel Xeon).", "r²SCAN single point (16 atoms, 294 k-points, spin-polarised): 34 s on 16 vCPUs (AMD EPYC).", "Together these used 2.4 vCPU-hours."]}}